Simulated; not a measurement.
{"formula": "SmMoO4Cl", "space_group": "C2/m", "property": "lattice thermal conductivity", "of": {"temperature_K": 300}, "method": {"name": "the phonons' Boltzmann equation with three-phonon, four-phonon and isotope scattering, and wave-like tunnelling between branches, on forces from r²SCAN", "program": "Our DFT code, phono3py 4.13 and FourPhonon 1.3, with our own scripts for the force constants", "known_error": "In our test of r²SCAN near 300 K on 7 crystals with such strongly damped phonons, it was typically a factor of 1.4 from the measured value, and mostly too low."}, "notes": ["The crystal is taken as perfectly ordered, and any mixing of its elements on one kind of site, as in a solid solution, would usually lower the conductivity, and greatly if their masses differ widely.", "The conductivity is a mean over directions, for the perfect lattice as it is at 0 K, whether or not that survives to this temperature.", "The force constants were fitted to the forces in 100 randomly displaced supercells, with Born charges found by perturbation theory in our DFT code with r²SCAN.", "The strongest bonds set the cubic forces' share, which says little of a loosely held atom.", "The carriers' medians are weighted by the heat that each mode carries, and that of the free path needn't be the product of the other two. These medians follow whichever modes still carry the heat, so more scattering can raise them.", "Branches are counted from the lowest at each wavevector.", "The phonons' mesh has 630 wavevectors, and a listed mode's share of the heat is that of all its equivalent wavevectors together. The modes nearest Γ also stand for the longer waves that the mesh misses, so their shares, and those of the lowest frequencies, depend on the mesh. The four-phonon rates are sampled at random, so the lifetime and share of a mode that is scattered mostly that way can be far off.", "Tunnelling between branches is in the conductivity, and is left out of the shares of the heat and of the medians.", "The 4f levels of Sm, which scatter phonons and hold heat in a real crystal, are left out.", "Wavevectors q are in the reciprocal axes of the conventional cell.", "Our tests of these vibrations against measurement had no crystal with a partly filled 4f shell in the core.", "The remaining notes are on the crystal's structure and ground state.", "Sm is calculated as trivalent, with its 4f electrons held in the core, so their moment and levels are left out. Its PAW file is pslibrary's, regenerated with an added f projector that was set by agreement with VASP.", "Sm's empty 4f level may really lie below the conduction band, and narrow the gap.", "The gap in r²SCAN is usually too narrow, unless a real 4f level lies inside it."], "caution": "Some of these results are doubtful; see the notes after them.", "values": {"conductivity_W_per_m_K": 1.9, "conductivity_by_axis_W_per_m_K": {"a": 1.9, "b": 1.8, "c": 2.0}, "principal_conductivities_W_per_m_K": [1.8, 1.8, 2.2], "isotopically_pure_conductivity_W_per_m_K": 1.9, "conductivity_in_100_nm_grains_W_per_m_K": 1.6, "conductivity_by_axis_within_one_100_nm_grain_W_per_m_K": {"a": 1.6, "b": 1.5, "c": 1.7}, "frequency_below_which_heat_is_carried_in_100_nm_grains_cm-1": {"50%": 47, "90%": 209}, "percent_of_heat_by_the_lowest_three_branches_in_100_nm_grains": 65, "lattice_thermal_diffusivity_mm2_per_s": 1.1, "isochoric_heat_capacity_MJ_per_m3_K": 1.81, "heat_carriers": {"median_free_path_nm": 15, "median_speed_km_per_s": 2.6, "median_lifetime_ps": 5.0, "percent_of_heat_capacity_that_carries_half_the_heat": 1.1}, "frequency_below_which_heat_is_carried_cm-1": {"50%": 42, "90%": 174}, "percent_of_heat_by_frequency_cm-1": {"0 to 50": 59, "50 to 100": 22, "100 to 150": 6, "150 to 200": 3, "200 to 250": 2, "250 to 300": 1, "300 to 350": 2, "over 350": 5}, "percent_of_heat_by_branch": {"1": 27, "2": 34, "3": 10, "4": 6, "5": 3, "6": 2, "7 to 42": 19}, "modes_that_carry_the_most_heat": [{"branch": 2, "at": "q = (0, 0, 1/9)", "equivalent_wavevectors": 2, "frequency_cm-1": 15, "speed_km_per_s": 2.9, "lifetime_ps": 56, "percent_of_heat": 2.3}, {"branch": 2, "at": "q = (0, 1/7, 1/9)", "equivalent_wavevectors": 4, "frequency_cm-1": 28, "speed_km_per_s": 3.9, "lifetime_ps": 14, "percent_of_heat": 2.2}, {"branch": 2, "at": "q = (1/5, 0, 0)", "equivalent_wavevectors": 2, "frequency_cm-1": 16, "speed_km_per_s": 2.5, "lifetime_ps": 50, "percent_of_heat": 1.9}, {"branch": 1, "at": "q = (0, 1/7, 1/9)", "equivalent_wavevectors": 4, "frequency_cm-1": 16, "speed_km_per_s": 2.6, "lifetime_ps": 24, "percent_of_heat": 1.7}, {"branch": 2, "at": "q = (1/5, 1/7, 1/9)", "equivalent_wavevectors": 4, "frequency_cm-1": 38, "speed_km_per_s": 4.1, "lifetime_ps": 11, "percent_of_heat": 1.6}, {"branch": 2, "at": "q = (1/5, 1/7, 0)", "equivalent_wavevectors": 4, "frequency_cm-1": 33, "speed_km_per_s": 3.4, "lifetime_ps": 13, "percent_of_heat": 1.6}, {"branch": 2, "at": "q = (1/5, 1/7, −1/9)", "equivalent_wavevectors": 4, "frequency_cm-1": 32, "speed_km_per_s": 3.2, "lifetime_ps": 14, "percent_of_heat": 1.5}, {"branch": 2, "at": "q = (0, 1/7, 2/9)", "equivalent_wavevectors": 4, "frequency_cm-1": 38, "speed_km_per_s": 4.3, "lifetime_ps": 10, "percent_of_heat": 1.5}], "heat_capacity_weighted_anharmonic_linewidth_percent_of_frequency": 4.3, "cubic_forces_at_classical_thermal_displacements_percent_of_harmonic": 14, "four_phonon_percent_of_heat_carrying_phonons_scattering": 24, "tunnelling_percent_of_conductivity": 16}, "structure": {"cell": {"a": 10.383, "b": 7.38, "c": 6.918, "beta": 106.84}, "sites": [["Sm", "4i", 0.2229, 0, 0.1125], ["Mo", "4i", 0.3626, 0, 0.7324], ["O", "4i", 0.2947, 0, 0.4709], ["O", "4i", 0.4617, 0, 0.2053], ["O", "8j", 0.1969, 0.3142, 0.1513], ["Cl", "4i", 0.0104, 0, 0.7621]], "relaxed_in": "r²SCAN", "starting_structure": "a calculated one from the Materials Project"}, "ground_state": {"method": "r²SCAN", "program": "our DFT code", "energy_above_hull_meV_per_atom": 0, "magnetic_order_without_4f_moments": "none"}, "notes_on_the_results": {"notes": ["The direction of the lowest principal value lies along b.", "The conductivity would be 32% higher without four-phonon scattering, and unchanged in the relaxation-time approximation.", "Our own correction for the longest sound waves, which phono3py's mesh samples poorly, gives 9% of the conductivity.", "The grains' walls are taken to scatter every phonon. The conductivity in grains includes 0.31 W/(m K) of tunnelling, which was calculated again with the walls' scattering added to the modes' widths. The values by axis within one grain include tunnelling.", "Tunnelling isn't calculated again for the mean values without four-phonon scattering and with one isotope of each element, but is held at 0.31 W/(m K).", "By the fitted force constants, the lowest optical mode at Γ is 50 cm⁻¹, moving the atoms mostly along b, with 89% of its kinetic energy on Cl; and the lowest mode of the waves that double the cell, at q = (0, 0, 1/2), is 28 cm⁻¹, moving the atoms mostly along b, with 41% of its kinetic energy on Sm, 22% on Mo, 22% on Cl and 15% on O. Under 40 cm⁻¹ the fit can be off by tens of cm⁻¹, and can hide a weak instability. A mode can be low because its atoms are heavy, so these shares needn't show which atom is held most loosely.", "At 300 K its phonons are strongly damped. Heat then also shifts their frequencies, which is left out, and can change the value by a third or more.", "A separate calculation of its harmonic spectrum, by frozen waves, found no imaginary mode at its own wavevectors."]}, "run_times": {"this_property": ["Drawing of randomly displaced supercells: 1 s on 4 vCPUs (AMD EPYC).", "Our DFT code, r²SCAN single point, 56 runs: from 8 s (56 atoms, 2×2×2 k-mesh) to 23 s (70 atoms, 9 k-points) on 16 vCPUs, summing to 11 min.", "Our DFT code, r²SCAN single point, 48 runs: from 14 s (42 atoms, 4 k-points) to 31 s (42 atoms, 2×2×2 k-mesh) on 4 vCPUs, summing to 18 min.", "Our DFT code, r²SCAN DFPT permittivity and Born charges with their ground state (14 atoms, 45 k-points, 96-point k-mesh for the field's response in a reduced basis, 256-point k-mesh for the sum of the electric susceptibility): 2.3 min on 16 vCPUs (AMD EPYC).", "phono3py and FourPhonon, phonon Boltzmann transport with three-phonon scattering and randomly sampled four-phonon processes, after a fit of force constants to given forces (14 atoms, 630 three-phonon q-points): 9.3 min on 16 vCPUs (Intel Xeon).", "Together these used 7.3 vCPU-hours."]}}